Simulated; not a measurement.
{"series": "Permittivity and gap: rutile TiO₂ with 2 Ga for Ti and 1 O vacancy in 8 formula units, in the lowest arrangement found, as a (hkl) film clamped to the lattice of MoO₂", "what_changes": "the film's plane", "about": "These values are gathered from the members' own records, and the series may have further members that aren't given here. A pair of members is compared in the methods that have both. The methods disagree on it if two put it in opposite orders, each by more than any stated margin, and it's otherwise too close to tell if one is within that margin. Signs are counted likewise. A percentage is null where the mean size is within the margin. Agreement between methods doesn't show that they're right.", "quantities": [{"quantity": "1000 over the static permittivity normal to the film", "methods_and_checks": ["DFT in VASP at 0 K, in small ordered cells, from structures that the learned potential PET-MAD proposed. Each functional has its own relaxations. A ferroelectric cell's permittivity is that of one frozen domain. So a dopant or strain that makes it more polar can lower it here, and yet raise it at room temperature, by bringing the Curie point nearer. No such permittivity has a check against measurements. Of the checks against measurements that bear on such cells, r²SCAN+rVV10 passed 1 and missed 4, as the members' records say. It missed the check of changes with doping and alloying. A doped cell is one arrangement in one shape of cell, either of which can decide the sign of a change. Undoped rutile TiO₂ is much too soft here. Its permittivity in r²SCAN+rVV10 is about 270 along a and 440 along c, against a measured 90 and 167 at room temperature, and 115 and 251 at 4 K (Samara and Peercy). So it probably turns polar too readily with strain or dopants. In PBEsol even the stress-free crystal distorts, by its vibration at (½, ½, ¼), which the real one doesn't."], "members": [{"member": "(101)", "note": "As the cell repeats, its added Ga atoms form endless rows of sites under 4.7 Å apart. By formal charges, its ions' shifts give a polarisation in µC/cm² of 13.7 in r²SCAN+rVV10, 14 in PBEsol and 13.8 in the LDA. Since the film keeps the shear of its dopants' order, lengths in its plane differ by up to 1.4% in r²SCAN+rVV10 from those of an unsheared film on that electrode, whose permittivity could differ by tens of percent. Its own record lists a doubt.", "r²SCAN+rVV10": 20.6, "PBEsol": 20.2, "LDA": 19.4}, {"member": "(110)", "note": "As the cell repeats, its added Ga atoms form endless rows of sites under 4.7 Å apart. By formal charges, its ions' shifts give a polarisation in µC/cm² of 6.8 in r²SCAN+rVV10, 7.1 in PBEsol and 7 in the LDA. Since the film keeps the shear of its dopants' order, lengths in its plane differ by up to 1.6% in r²SCAN+rVV10 from those of an unsheared film on that electrode, whose permittivity could differ by tens of percent. Its own record lists a doubt.", "r²SCAN+rVV10": 26.4, "PBEsol": 27.5, "LDA": 28.4}], "agreement": {"margin": 0.4, "all methods": {"on_each_member's_sign": {"agree": 2, "disagree": 0}, "on_each_pair's_order": {"agree": 1, "disagree": 0}}, "PBEsol against r²SCAN+rVV10": {"on_each_member's_sign": {"agree": 2, "disagree": 0}, "on_each_pair's_order": {"agree": 1, "disagree": 0}, "mean_difference": 0.35, "mean_absolute_difference_as_percent_of_the_mean_size": 3.2, "mean_absolute_difference_in_changes_between_members_as_percent_of_their_mean_size": 25.9}, "LDA against r²SCAN+rVV10": {"on_each_member's_sign": {"agree": 2, "disagree": 0}, "on_each_pair's_order": {"agree": 1, "disagree": 0}, "mean_difference": 0.4, "mean_absolute_difference_as_percent_of_the_mean_size": 6.8, "mean_absolute_difference_in_changes_between_members_as_percent_of_their_mean_size": 55.2}}}, {"quantity": "1000 over the mean static permittivity", "methods_and_checks": ["DFT in VASP at 0 K, in small ordered cells, from structures that the learned potential PET-MAD proposed. Each functional has its own relaxations. A ferroelectric cell's permittivity is that of one frozen domain. So a dopant or strain that makes it more polar can lower it here, and yet raise it at room temperature, by bringing the Curie point nearer. No such permittivity has a check against measurements. Of the checks against measurements that bear on such cells, r²SCAN+rVV10 passed 1 and missed 4, as the members' records say. It missed the check of changes with doping and alloying. A doped cell is one arrangement in one shape of cell, either of which can decide the sign of a change. Undoped rutile TiO₂ is much too soft here. Its permittivity in r²SCAN+rVV10 is about 270 along a and 440 along c, against a measured 90 and 167 at room temperature, and 115 and 251 at 4 K (Samara and Peercy). So it probably turns polar too readily with strain or dopants. In PBEsol even the stress-free crystal distorts, by its vibration at (½, ½, ¼), which the real one doesn't."], "members": [{"member": "(101)", "note": "As the cell repeats, its added Ga atoms form endless rows of sites under 4.7 Å apart. By formal charges, its ions' shifts give a polarisation in µC/cm² of 13.7 in r²SCAN+rVV10, 14 in PBEsol and 13.8 in the LDA. Since the film keeps the shear of its dopants' order, lengths in its plane differ by up to 1.4% in r²SCAN+rVV10 from those of an unsheared film on that electrode, whose permittivity could differ by tens of percent. Its own record lists a doubt.", "r²SCAN+rVV10": 13.1, "PBEsol": 14.2, "LDA": 11.8}, {"member": "(110)", "note": "As the cell repeats, its added Ga atoms form endless rows of sites under 4.7 Å apart. By formal charges, its ions' shifts give a polarisation in µC/cm² of 6.8 in r²SCAN+rVV10, 7.1 in PBEsol and 7 in the LDA. Since the film keeps the shear of its dopants' order, lengths in its plane differ by up to 1.6% in r²SCAN+rVV10 from those of an unsheared film on that electrode, whose permittivity could differ by tens of percent. Its own record lists a doubt.", "r²SCAN+rVV10": 14.1, "PBEsol": 21.5, "LDA": 20.6}], "agreement": {"margin": 0.4, "all methods": {"on_each_member's_sign": {"agree": 2, "disagree": 0}, "on_each_pair's_order": {"agree": 1, "disagree": 0}}, "PBEsol against r²SCAN+rVV10": {"on_each_member's_sign": {"agree": 2, "disagree": 0}, "on_each_pair's_order": {"agree": 1, "disagree": 0}, "mean_difference": 4.25, "mean_absolute_difference_as_percent_of_the_mean_size": 31.2, "mean_absolute_difference_in_changes_between_members_as_percent_of_their_mean_size": 630.0}, "LDA against r²SCAN+rVV10": {"on_each_member's_sign": {"agree": 2, "disagree": 0}, "on_each_pair's_order": {"agree": 1, "disagree": 0}, "mean_difference": 2.6, "mean_absolute_difference_as_percent_of_the_mean_size": 28.7, "mean_absolute_difference_in_changes_between_members_as_percent_of_their_mean_size": 780.0}}}, {"quantity": "the permittivity between fields of ±1 MV/cm normal to the film", "methods_and_checks": ["DFT in VASP at 0 K, in small ordered cells, from structures that the learned potential PET-MAD proposed. Each functional has its own relaxations. Of the checks against measurements that bear on such cells, r²SCAN+rVV10 passed none and missed 1, as the members' records say. A doped cell is one arrangement in one shape of cell, either of which can decide the sign of a change."], "members": [{"member": "(101)", "note": "As the cell repeats, its added Ga atoms form endless rows of sites under 4.7 Å apart. Since the film keeps the shear of its dopants' order, lengths in its plane differ by up to 1.4% in r²SCAN+rVV10 from those of an unsheared film on that electrode, whose permittivity could differ by tens of percent. Its own record lists a doubt.", "r²SCAN+rVV10": 49.2, "PBEsol": 49.9, "LDA": 52.6}, {"member": "(110)", "note": "As the cell repeats, its added Ga atoms form endless rows of sites under 4.7 Å apart. Since the film keeps the shear of its dopants' order, lengths in its plane differ by up to 1.6% in r²SCAN+rVV10 from those of an unsheared film on that electrode, whose permittivity could differ by tens of percent. Its own record lists a doubt.", "r²SCAN+rVV10": 37.4, "PBEsol": 36.7, "LDA": 35.2}], "agreement": {"margin": 1.5, "all methods": {"on_each_member's_sign": {"agree": 2, "disagree": 0}, "on_each_pair's_order": {"agree": 1, "disagree": 0}}, "PBEsol against r²SCAN+rVV10": {"on_each_member's_sign": {"agree": 2, "disagree": 0}, "on_each_pair's_order": {"agree": 1, "disagree": 0}, "mean_difference": 0.0, "mean_absolute_difference_as_percent_of_the_mean_size": 1.6, "mean_absolute_difference_in_changes_between_members_as_percent_of_their_mean_size": 11.9}, "LDA against r²SCAN+rVV10": {"on_each_member's_sign": {"agree": 2, "disagree": 0}, "on_each_pair's_order": {"agree": 1, "disagree": 0}, "mean_difference": 0.6, "mean_absolute_difference_as_percent_of_the_mean_size": 6.5, "mean_absolute_difference_in_changes_between_members_as_percent_of_their_mean_size": 47.5}}}, {"quantity": "the gap, in eV", "methods_and_checks": ["DFT in VASP at 0 K, in small ordered cells, from structures that the learned potential PET-MAD proposed. Each functional has its own relaxations, but for the hybrids and any G₀W₀, which are on the r²SCAN+rVV10 structures. Of the checks against measurements that bear on such cells, HSE06 passed 1 and missed none, as the members' records say. A doped cell is one arrangement in one shape of cell, either of which can decide the sign of a change."], "members": [{"member": "(101)", "note": "As the cell repeats, its added Ga atoms form endless rows of sites under 4.7 Å apart. Since the film keeps the shear of its dopants' order, lengths in its plane differ by up to 1.4% in r²SCAN+rVV10 from those of an unsheared film on that electrode, whose permittivity could differ by tens of percent. Its own record lists a doubt.", "r²SCAN+rVV10": 2.6, "PBEsol": 2.22, "LDA": 2.16, "HSE06": 3.82, "dielectric-dependent hybrid": 3.76}, {"member": "(110)", "note": "As the cell repeats, its added Ga atoms form endless rows of sites under 4.7 Å apart. Since the film keeps the shear of its dopants' order, lengths in its plane differ by up to 1.6% in r²SCAN+rVV10 from those of an unsheared film on that electrode, whose permittivity could differ by tens of percent. Its own record lists a doubt.", "r²SCAN+rVV10": 2.69, "PBEsol": 2.33, "LDA": 2.25, "HSE06": 3.9, "dielectric-dependent hybrid": 3.9}], "agreement": {"margin": 0.02, "all methods": {"on_each_member's_sign": {"agree": 2, "disagree": 0}, "on_each_pair's_order": {"agree": 1, "disagree": 0}}, "PBEsol against r²SCAN+rVV10": {"on_each_member's_sign": {"agree": 2, "disagree": 0}, "on_each_pair's_order": {"agree": 1, "disagree": 0}, "mean_difference": -0.37, "mean_absolute_difference_as_percent_of_the_mean_size": 14.0, "mean_absolute_difference_in_changes_between_members_as_percent_of_their_mean_size": 22.2}, "LDA against r²SCAN+rVV10": {"on_each_member's_sign": {"agree": 2, "disagree": 0}, "on_each_pair's_order": {"agree": 1, "disagree": 0}, "mean_difference": -0.44, "mean_absolute_difference_as_percent_of_the_mean_size": 16.6, "mean_absolute_difference_in_changes_between_members_as_percent_of_their_mean_size": 0.0}, "HSE06 against r²SCAN+rVV10": {"on_each_member's_sign": {"agree": 2, "disagree": 0}, "on_each_pair's_order": {"agree": 1, "disagree": 0}, "mean_difference": 1.21, "mean_absolute_difference_as_percent_of_the_mean_size": 45.9, "mean_absolute_difference_in_changes_between_members_as_percent_of_their_mean_size": 11.1}, "dielectric-dependent hybrid against r²SCAN+rVV10": {"on_each_member's_sign": {"agree": 2, "disagree": 0}, "on_each_pair's_order": {"agree": 1, "disagree": 0}, "mean_difference": 1.18, "mean_absolute_difference_as_percent_of_the_mean_size": 44.8, "mean_absolute_difference_in_changes_between_members_as_percent_of_their_mean_size": 55.6}}}]}